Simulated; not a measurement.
{"formula": "VIrGe", "space_group": "P-6m2", "property": "optical response and colour of a metal", "method": {"name": "r²SCAN", "program": "dft", "known_error": "In our tests on 21 metals, its reflectance near 633 nm missed the measured one by 4 percentage points in the median, but by 19 to 28 in copper, TiN and AuAl₂, and in an earlier test by 38 in VN."}, "notes": ["The spectrum is that of independent particles, without local fields or spin–orbit coupling. The free electrons' damping isn't calculated, but taken as 0.1 eV. The transitions between bands are smeared by 0.1 eV, and their lifetimes, which would smooth peaks and dips, are left out.", "A reflectance is a flat surface's at normal incidence, and the colour is that of its mirror reflection in daylight. They and ε are means over polarisations. The film is free-standing and has that mean ε, and the sunlight is AM1.5G. The sphere is far smaller than the wavelength, and a value for a range is a mean over photon energy. The dip is the lowest clear local minimum from 390 to 750 nm, and its place is only rough.", "These are the figures of the magnetic order that is given, and can change much with that order. The plasma energy and colour can be far off if the moments are false.", "The lowest plasmon is taken as the first energy at which ε₁ rises through zero with an ε₂ under 2, or under 5 if that zero is sharp. The strongest peak of energy loss can lie far higher. Over 8 eV ε₁ often grazes zero, so the plasmon can be many eV wide, and another zero could have counted. Its energy hasn't been tested against measurement.", "The remaining notes are on the crystal's structure and ground state.", "r²SCAN's large moments on V made several metals' volumes over 5% too large in our tests."], "caution": "The crystal's structure or ground state is in some doubt; see the notes after the results.", "structure": {"cell": {"a": 4.22, "c": 2.806}, "sites": [["V", "1a", 0, 0, 0], ["Ir", "1d", "1/3", "2/3", 0.5], ["Ge", "1f", "2/3", "1/3", 0.5]], "relaxed_in": "r²SCAN", "starting_structure": "a calculated one from the Alexandria database"}, "values": {"unscreened_plasma_energy_of_free_electrons_eV": 4.16, "least_unscreened_plasma_energy_over_polarisations_eV": 3.01, "polarisation_of_plasmon_and_onset": "across c", "lowest_plasmon_eV": 20.65, "interband_onset_eV": null, "reflectance_percent": {"450 nm": 57, "550 nm": 49, "633 nm": 53, "650 nm": 53}, "permittivity_at_633_nm": {"ε1": 7.9, "ε2": 24}, "dip_in_reflectance": {"wavelength_nm": 550, "reflectance_percent": 49}, "interband_ε2": {"0.5 eV": 25, "0.75 eV": 23, "1 eV": 32, "1.25 eV": 32, "1.5 eV": 22, "2 eV": 23, "3 eV": 19, "5 eV": 11}, "colour_CIELAB": {"L*": 77, "a*": 3, "b*": -5, "C*": 6}, "sunlight_absorbed_by_an_opaque_piece_percent": 45, "daylight_through_a_10_nm_film_percent": 19, "width_of_hyperbolic_range_eV": 0.0, "absorption_of_a_small_sphere_in_water_um2_per_um3": {"400 to 700 nm": 10, "700 to 1350 nm": 4.3}, "mean_interband_ε2_from_800_to_2500_nm": 26}, "ground_state": {"method": "r²SCAN", "program": "dft", "energy_above_hull_meV_per_atom": 119, "magnetic_order": "antiferromagnetic"}, "notes_on_the_results": {"notes": ["The free electrons' plasma energy is 4.16 eV (4.6 across c and 3.0 along c). The plasmon is given for light polarised across c, where the crystal conducts best. That polarisation's ε₁ first rises through zero at 0.75 eV, but with an ε₂ of 23 that is too damped to count as a plasmon. The lowest zero that is sharp, or has little loss, is the plasmon at 20.65 eV.", "Up to 8 eV, the mean ε₂ of the transitions between bands has local peaks of 34 at 1.0 eV and 27 at 2.6 eV. For light polarised across c, the ε₂ of the transitions between bands is already over 1 at 0.3 eV, the lowest energy that is looked at, so no onset is given. A clear window, in which it stays under 1 just above the plasmon, is looked for only where the plasmon lies under 5 eV.", "The absorption of a small sphere of it in water has no strong, clear peak between 0.5 and 5 eV, but rises to 49 μm² per μm³ by 5 eV. The sphere's plasmon needs ε₁ near −3.5 and a small ε₂.", "From 3.66 eV to 4.06 eV, ε₁ is negative for one polarisation and positive for another, and that is the widest of several such stretches. But to count as hyperbolic it has to be larger in size than ε₂ in both, and no such range is 0.05 eV wide. Within that stretch it comes nearest at 3.97 eV, where ε is −2.2 + 17i across c and 2.8 + 21i along c.", "The remaining notes are on the crystal's structure and ground state.", "The crystal lies 119 meV per atom above another structure of this formula, one from Alexandria in space group F-43m.", "Only some starts reach its moments, and DFT often gives such a metal moments that the real one lacks, so this one's may not be real."]}, "run_times": {"this_property": ["r²SCAN single point with independent-particle optics (6 atoms, 1,296 k-points, 93 bands, k·p interpolation between the k-points, spin-polarised): 2.7 min on 4 vCPUs (Intel Xeon)."]}}